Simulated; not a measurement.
{"property": "formation energy and charge levels of a defect in a 2D semiconductor or insulator", "host": "monolayer MoS₂ (2H)", "formula": "MoS2", "defect": "B on a site of S", "symbol": "B_S", "series": ["Atoms on a site of S, in monolayer MoS₂, with what is put in changing", "Monolayers with B on the site of an anion, with the host changing", "B_S in monolayer MoS₂, with the biaxial strain changing"], "method": "Plane-wave PAW DFT in our DFT code, on a free-standing monolayer that repeats only in its plane, with no symmetry and no vibrations. r²SCAN+rVV10 made 71 rough relaxations in a cell of 48 sites at one k-point, from different sites, remade bonds, random moves and net spins, and from the lowest neutral shapes among 120 relaxations in the learned potential PET-MAD and in another. r²SCAN+rVV10 relaxed the lowest few at each charge in the main cell of 108 sites at Γ, and HSE06, which has no dispersion here, relaxed the lowest few of those, and each charge's shape at the next. r²SCAN+rVV10 also tried HSE06's lowest. rev-vdW-DF2 relaxed only r²SCAN+rVV10's lowest, or failing that HSE06's. Each of these three functionals has its own lattice, which is held. Forces were brought under 0.025 eV/Å. The charges from −2 to +2 were tried. The screened hybrid is a single point on HSE06's structure. It is r²SCAN with a share of exact exchange that follows the sheet's calculated screening, from 6% at short range to 100% at long range. Spin–orbit coupling is only in the values that name it, which are single points with any moment along the normal. Each listed charge's lowest state in the main cell was tested by our DFT code's search for lower electronic states. A charged cell is corrected to a lone defect by our own form of the dielectric-slab correction (after Komsa and others, Phys. Rev. X 4, 031044), with r²SCAN+rVV10's static polarisabilities and the far atoms' potentials.", "lab_check_and_known_error": "This kind missed its lab check for levels, sites and ionisation energies, and passed it for the type of doping. The levels were measured by tunnelling in Mo and W dichalcogenides on substrates, while these sheets are free, and are themselves uncertain by 0.1 to 0.35 eV. With spin–orbit shifts added, HSE06's one-electron levels missed 21 measured depths by 0.30 eV on average (14% of the gap, against a mark of 10%), mostly by being shallower, and ordered 87% of clearly different pairs rightly. Its charge transition levels missed 12 by 0.29 eV (15%), the screened hybrid's by 0.27 (14%), and both ordered only 55% rightly. HSE06 had the measured type of doping in 24 of 26 cases, and the site, shape or spin in 10 of 14, some of them measured on thicker crystals, and two hosts' ionisation energies missed by 3% on average. Before doubtful measurements were set aside those were 25 of 29, 10 of 15 and, for three hosts, 6%. No formation energy was checked against a measurement. In r²SCAN+rVV10, and mostly in Mo and W dichalcogenides, a cell about twice as large moved formation energies and levels by 0.02 eV on average (under 1% of the mean energy or gap), though a shallow carrier's can move by 0.2. In that functional VASP repeated 49 formation energies to 0.02 eV on average (0.7% of their mean size), and 99 levels to under 0.01 eV (0.3% of the gap). In 59 cases from across this kind, a search with three times the starts found an HSE06 state that was over 0.1 eV lower (4% of a typical gap) at 10 of 195 charges, by up to 0.85 eV, though at none in a Mo or W dichalcogenide.", "definitions": "A defect counts as named while its guests stay near their sites and no other atom leaves its own by most of a bond. Other defects of the same atoms, such as swaps, weren't searched in full. Charge transition levels are thermodynamic, between the lowest shapes and spins found at each charge, and include the weakly screened energy of charging a sheet in vacuum. Of the band gaps, only the screened hybrid's and G₀W₀'s have that energy too, so a level just beyond another method's edge (a negative depth) can be inside a free sheet's gap. The screened hybrid's depths can be a few tenths of an eV too large, as its gap is mostly wider than G₀W₀'s and lacks spin–orbit coupling. A substrate or a dielectric would narrow the gap, and make donors and acceptors shallower. A carrier spreads over the cell if its mean weight on the outer half of the atoms is over 60% of that on all. A charge that is only such a carrier isn't counted, and a method that doesn't hold a charge has no value for its levels. A defect that is positive at mid-gap acts as a donor, and one that is negative as an acceptor, while a neutral one may still be a deep trap. There two charges are given where a level lies within 0.1 eV, and a neutral defect's spread carrier counts as given up. The screening length is 2π times the in-plane polarisability. One-electron levels are Kohn–Sham eigenvalues above that method's valence band, aligned by the far atoms with no charge correction. They're among the ten bands on either side of the last filled one, less those that spread over the cell. Without spin or spin–orbit coupling each holds two electrons. HSE06's solid reservoirs have r²SCAN+rVV10's cells, which are scaled to its own minimum unless they hold layers, chains or molecules. In a limit that is rich in one of the host's elements, the monolayer sets the other's, and no further compound is considered. A method in which the monolayer is unstable against its elements has no such limits. Heights count from the bent sheet, and nearest atoms are in Å from the defect's middle, with z along the normal. Moments are Hirshfeld's. A small v is a vacancy.", "notes": ["At the charge +2, r²SCAN+rVV10 didn't hold a further hole at the defect.", "In r²SCAN+rVV10 the level to the charge -2 lies well inside the conduction band, and isn't listed."], "host_values": {"lattice_constants_Å": {"HSE06": [3.15], "r²SCAN+rVV10": [3.172], "rev-vdW-DF2": [3.17]}, "bonds_in_HSE06_Å": {"Mo–S": [2.39]}, "band_gap_eV": {"HSE06": 2.22, "screened hybrid": 2.75, "r²SCAN+rVV10": 1.77, "rev-vdW-DF2": 1.73, "r²SCAN+rVV10 with spin–orbit coupling": 1.73, "G₀W₀ from r²SCAN, on HSE06's structure": 2.49}, "valence_band_from_the_vacuum_eV": {"HSE06": -6.38, "screened hybrid": -6.66, "r²SCAN+rVV10": -6.16, "rev-vdW-DF2": -6.16, "r²SCAN+rVV10 with spin–orbit coupling": -6.12}, "static_screening_length_in_r²SCAN+rVV10_Å": 42.2, "formation_energy_eV_per_formula_unit": {"HSE06": -2.92, "r²SCAN+rVV10": -2.78, "rev-vdW-DF2": -2.68}}, "formation_energy_when_neutral_eV": {"from α-B and α-S": {"HSE06": 4.11, "r²SCAN+rVV10": 4.1, "rev-vdW-DF2": 4.01}, "on the two limits": "They are lower bounds, since a guest's own compounds with the host's elements may form first, which can raise them by several eV.", "Mo-rich, with B from α-B": {"HSE06": 2.65, "r²SCAN+rVV10": 2.71, "rev-vdW-DF2": 2.67}, "S-rich, with B from α-B": {"HSE06": 4.11, "r²SCAN+rVV10": 4.1, "rev-vdW-DF2": 4.01}}, "charge_with_the_Fermi_level_at_mid_gap": {"HSE06": "-1", "screened hybrid": "-1", "r²SCAN+rVV10": "-1", "rev-vdW-DF2": "-1"}, "charges_stable_within_the_gap": {"HSE06": [0, -1], "screened hybrid": [1, 0, -1]}, "charge_transition_levels": [{"transition": "(+1/0)", "from_the_vacuum_eV": {"HSE06": -6.47, "screened hybrid": -6.45, "r²SCAN+rVV10": -6.38, "rev-vdW-DF2": -6.35, "r²SCAN+rVV10 with spin–orbit coupling": -6.37}, "above_the_valence_band_eV": {"HSE06": -0.09, "screened hybrid": 0.21, "r²SCAN+rVV10": -0.22, "rev-vdW-DF2": -0.19, "r²SCAN+rVV10 with spin–orbit coupling": -0.25}, "below_the_conduction_band_eV": {"HSE06": 2.31, "screened hybrid": 2.54, "r²SCAN+rVV10": 1.99, "rev-vdW-DF2": 1.92, "r²SCAN+rVV10 with spin–orbit coupling": 1.98}}, {"transition": "(0/-1)", "from_the_vacuum_eV": {"HSE06": -5.5, "screened hybrid": -5.47, "r²SCAN+rVV10": -5.44, "rev-vdW-DF2": -5.48, "r²SCAN+rVV10 with spin–orbit coupling": -5.44}, "above_the_valence_band_eV": {"HSE06": 0.87, "screened hybrid": 1.19, "r²SCAN+rVV10": 0.72, "rev-vdW-DF2": 0.68, "r²SCAN+rVV10 with spin–orbit coupling": 0.68}, "below_the_conduction_band_eV": {"HSE06": 1.35, "screened hybrid": 1.57, "r²SCAN+rVV10": 1.05, "rev-vdW-DF2": 1.05, "r²SCAN+rVV10 with spin–orbit coupling": 1.05}}], "agreement_of_the_methods": "HSE06, r²SCAN+rVV10 and rev-vdW-DF2 agree on the sign of the formation energy from the elements, and span 0.10 eV, or 2% of the largest. HSE06, screened hybrid, r²SCAN+rVV10 and rev-vdW-DF2 agree on its charge at mid-gap. From the vacuum, the 4 functionals' (+1/0) levels span 0.12 eV, or 5% of HSE06's gap. From the vacuum, the 4 functionals' (0/-1) levels span 0.06 eV, or 3% of HSE06's gap.", "states": [{"charge": 1, "method": "HSE06", "net_spin_μB": 0, "structure": "One B lies 0.78 Å inwards and 0.24 Å sideways from a site of S, with 3 Mo at 2.04 (×2) and 2.25 Å and 1 S at 2.26 Å.", "Bader_charges_e": ["B -0.26"], "one_electron_levels_in_the_gap_eV": {"HSE06": ["0.61: empty, 62% on Mo, 29% on S, 10% on B", "2.02: empty, 74% on Mo, 24% on S"], "r²SCAN+rVV10 with spin–orbit coupling": ["0.21 (×2): empty", "1.54 (×2): empty"]}, "charge_correction_eV": 0.76, "nearest_atoms": ["B 0.00 0.00 0.73", "Mo 0.28 -1.83 -0.10", "Mo -1.45 1.18 -0.09", "Mo 1.82 1.07 -0.04", "S 0.20 0.13 -1.52", "S -1.33 -2.60 1.51", "S -2.92 0.16 1.51", "S 3.31 0.10 1.51", "S 1.73 2.84 1.52", "S 1.79 -2.63 1.52", "S -1.39 2.89 1.53", "Mo -2.93 -1.68 -0.01"], "next_states_found": [{"higher_by_eV": {"HSE06": 0.08}, "net_spin_μB": 2, "structure": "One B lies 0.82 Å inwards from a site of S, with 3 Mo at 2.08 Å and 1 S at 2.21 Å."}]}, {"charge": 0, "method": "HSE06", "net_spin_μB": 1, "structure": "One B lies 0.70 Å inwards and 0.11 Å sideways from a site of S, with 3 Mo at 2.06 (×2) and 2.18 Å.", "largest_moments_μB": ["Mo 0.43", "Mo 0.13", "Mo 0.09", "B 0.08", "Mo 0.06"], "Bader_charges_e": ["B -0.27"], "one_electron_levels_in_the_gap_eV": {"HSE06": ["0.85: down, empty, 61% on Mo, 27% on S, 12% on B"], "r²SCAN+rVV10 with spin–orbit coupling": ["0.06: filled", "0.43: empty"]}, "nearest_atoms": ["B 0.00 0.00 0.80", "Mo 0.13 -1.85 -0.11", "Mo -1.53 1.05 -0.10", "Mo 1.72 1.00 -0.09", "S 0.10 0.06 -1.58", "S -1.45 -2.64 1.50", "S -3.02 0.08 1.50", "S 3.20 0.05 1.50", "S 1.64 2.76 1.50", "S -1.48 2.79 1.51", "S 1.67 -2.66 1.51", "Mo -3.05 -1.75 -0.03"]}, {"charge": -1, "method": "HSE06", "net_spin_μB": 0, "structure": "One B lies 0.66 Å inwards from a site of S, with 3 Mo at 2.10 Å.", "Bader_charges_e": ["B -0.25"], "one_electron_levels_in_the_gap_eV": {"HSE06": ["0.25 (×2): filled, 66% on Mo, 27% on S, 7% on B"], "r²SCAN+rVV10 with spin–orbit coupling": ["0.21 (×2): filled", "0.28 (×2): filled"]}, "charge_correction_eV": 0.75, "nearest_atoms": ["B 0.00 0.00 0.83", "Mo 0.00 -1.87 -0.12", "Mo 1.62 0.94 -0.12", "Mo -1.62 0.94 -0.12", "S 0.00 0.00 -1.62", "S -1.56 2.69 1.49", "S 1.55 -2.69 1.49", "S 3.10 0.00 1.49", "S -3.11 0.00 1.49", "S 1.55 2.69 1.49", "S -1.56 -2.69 1.49"]}], "run_times": ["r²SCAN+rVV10 single point in our DFT code (48 atoms): 16 s on 4 vCPUs (AMD EPYC).", "r²SCAN+rVV10 rough relaxations of the search, up to eight in turn, in our DFT code, 15 runs (48 atoms): 54 to 1,323 s each on 4 vCPUs (AMD EPYC, Intel Xeon).", "relaxations with a learned potential, and not DFT (48 atoms): 7 s on one shared H100.", "relaxations with the learned potential PET-MAD, and not DFT (48 atoms): 67 s on 16 vCPUs (Intel Xeon).", "r²SCAN+rVV10 single point in our DFT code, 5 runs (108 atoms): 25 to 59 s each on 16 vCPUs (AMD EPYC).", "r²SCAN+rVV10 relaxation in our DFT code, 7 runs (108 atoms): 69 to 189 s each on 16 vCPUs (AMD EPYC, Intel Xeon).", "HSE06 single point in our DFT code (108 atoms): 13 s on one H200.", "HSE06 relaxation in our DFT code, 4 runs (108 atoms): 116 to 303 s each on 16 vCPUs (AMD EPYC).", "HSE06 relaxation in our DFT code, 2 runs (108 atoms): 14 to 30 s each on one H200.", "HSE06 search for a lower electronic state in our DFT code, 3 runs (108 atoms): 33 to 47 s each on one H200.", "r²SCAN+rVV10 search for a lower electronic state in our DFT code, 3 runs (108 atoms): 233 to 274 s each on 16 vCPUs (AMD EPYC, Intel Xeon).", "screened hybrid single point in our DFT code (108 atoms): 22 s on one H200.", "screened hybrid single point with a search for a lower electronic state in our DFT code, 3 runs (108 atoms): 33 to 66 s each on one H200.", "rev-vdW-DF2 single point in our DFT code (108 atoms): 21 s on 16 vCPUs (AMD EPYC).", "rev-vdW-DF2 relaxation with a search for a lower electronic state in our DFT code, 3 runs (108 atoms): 44 to 142 s each on 16 vCPUs (AMD EPYC).", "r²SCAN+rVV10 spin–orbit single point in our DFT code (108 atoms): 10 s on one H200.", "r²SCAN+rVV10 spin–orbit single point with a search for a lower electronic state in our DFT code, 2 runs (108 atoms): 17 to 28 s each on one H200.", "r²SCAN+rVV10 spin–orbit single point with a search for a lower electronic state in our DFT code (108 atoms): 17 s on one H100."]}